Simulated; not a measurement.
{"material": "amorphous Al₆₇Ge₃₃ oxide", "family": "silicate glasses and oxynitrides", "design": {"base": "Al", "second": "Ge", "second_percent": 33, "third": null, "third_percent": 0, "fourth": null, "fourth_percent": 0, "nitrogen": 0}, "nominal_atomic_percent": {"Al": 25.14, "Ge": 12.38, "O": 62.48}, "method": "One cell of this glass, which learned potentials quenched from the melt and DFT then relaxed. One cell's values scatter about the glass's. Springs kept the hot anions from pairing. So fast a quench leaves more disorder than a real glass has, and the composition may really crystallise or unmix. VASP then calculated the cells in r²SCAN+rVV10 at one k-point, without spin. A cell counts as relaxed if no force is over 0.15 eV/Å. A learned potential proposes how the ions follow a strain or a field, and directions in which it slides are pinned. That can leave one cell's modulus a fifth too high. The moduli are Voigt's averages, an upper bound. Neighbours are counted within 1.32 times the cation's usual distance to its three nearest anions, and their means are over the cations. The mean bond length averages each kind of bond's median. The formation energy is from the elements' crystals and molecules, whose runs had their own cutoff and k-meshes, with no correction. The electrons' responses are plain r²SCAN's. The spectrum is of independent electrons on a finer mesh, with the empty bands raised by HSE06's shift. Tauc's line is fitted where α is 30,000 to 200,000 per cm, and no gap is given where it ends well below the cells' lowest transitions. The index is at 633 nm, from ε∞ in a finite field, with that spectrum's dispersion.", "check_against_measurements": {"summary": "Against measurements on dense films and bulk glasses of oxides and oxynitrides, this method's mean error, and its root-mean-square error in a change, were: density 1% low and 5% (45 cases); Young's modulus 18% low and 21% (29 cases); index 1% high and 3% (34 cases); dielectric constant κ 3% low and 37% (76 cases); Tauc gap 13% low and 23% (31 cases, and 1 with no value). Over amorphous materials of all sorts, they were 1% high and 2% for 50 bond lengths, and 1% high and 13% for 53 coordination numbers. No formation energy or thermal conductivity was compared.", "properties": {"density": {"bar": "met", "least_change_taken_as_resolved": "12%"}, "Young's modulus": {"bar": "missed, with an error in a change of 21% (23% among films), against a bar of 11% and 64% for predicting no change", "least_change_taken_as_resolved": "26%"}, "refractive index": {"bar": "missed, with an error in a change of 4.1% among films, against a bar of 3.5% and 19% for predicting no change", "least_change_taken_as_resolved": "7%"}, "dielectric constant κ": {"bar": "missed, with an error in a change of 37% (45% among films), against a bar of 15% and 90% for predicting no change", "least_change_taken_as_resolved": "45%"}, "Tauc gap": {"bar": "missed, with an error in a change of 23%, against a bar of 9% and 39% for predicting no change", "least_change_taken_as_resolved": "26%"}, "mean bond length": {"bar": "missed, with an error in a change of 2.7% among films, against a bar of 2% and 22% for predicting no change", "least_change_taken_as_resolved": "4%"}, "mean coordination number": {"bar": "missed, with an error in a change of 13% (15% among films), against a bar of 10% and 69% for predicting no change", "least_change_taken_as_resolved": "17%"}}}, "atoms_in_the_cell": {"Al": 24, "Ge": 12, "O": 60}, "density_g_per_cm3": 3.823, "youngs_modulus_gpa": 133.176, "mean_coordination": 4.694, "mean_bond_length_angstrom": 1.814, "formation_energy_ev_per_atom": -2.656, "static_dielectric_constant": 8.612, "refractive_index": 1.736, "tauc_gap_ev": 4.541, "bulk_modulus_gpa": 96.006, "shear_modulus_gpa": 52.481, "electronic_dielectric_constant": 2.957, "hse06_gap_between_levels_at_gamma_ev": 4.664, "failures": [], "structure_from_the_learned_potential": {"cubic_cell_side_angstrom": 10.283, "positions_angstrom": {"Al": [[1.628, 5.431, 10.197], [4.025, 6.982, 0.872], [7.504, 2.573, 1.952], [4.117, 8.625, 3.482], [7.263, 8.084, 5.173], [3.447, 9.562, 6.702], [2.321, 1.13, 2.721], [9.573, 6.285, 9.305], [7.993, 4.062, 4.594], [2.409, 5.562, 2.989], [4.902, 1.015, 1.391], [8.511, 6.823, 2.583], [5.467, 1.526, 8.435], [1.028, 0.212, 8.339], [9.333, 3.271, 10.061], [7.188, 9.56, 2.223], [9.935, 0.781, 0.993], [4.812, 3.324, 3.589], [2.455, 7.767, 8.777], [4.791, 9.276, 9.15], [3.988, 4.844, 8.845], [4.959, 7.271, 6.4], [0.209, 2.933, 3.313], [5.618, 5.932, 3.364]], "Ge": [[9.85, 6.734, 4.957], [6.764, 5.417, 0.343], [0.52, 4.58, 6.62], [8.171, 2.823, 7.091], [2.68, 2.415, 5.478], [7.332, 7.763, 8.575], [2.266, 2.256, 10.083], [7.759, 0.711, 4.635], [5.413, 4.041, 6.679], [0.528, 0.385, 5.465], [9.925, 8.514, 0.362], [1.302, 8.546, 3.264]], "O": [[5.356, 9.824, 2.292], [4.881, 3.297, 8.26], [6.614, 7.749, 7.002], [7.578, 2.283, 5.373], [4.15, 8.602, 5.321], [7.608, 6.012, 9.171], [2.058, 3.65, 6.647], [0.964, 5.799, 5.377], [8.617, 1.912, 0.746], [7.072, 1.744, 7.898], [10.247, 0.729, 7.055], [1.93, 9.11, 7.735], [2.539, 7.303, 3.518], [1.112, 9.079, 4.966], [0.578, 2.298, 0.122], [9.023, 8.055, 8.848], [7.127, 4.312, 6.599], [5.265, 0.709, 10.001], [3.148, 1.489, 1.19], [2.792, 3.905, 9.922], [4.055, 4.932, 3.338], [9.437, 3.735, 5.817], [4.705, 0.119, 7.697], [7.43, 0.934, 2.905], [9.082, 6.992, 0.902], [8.632, 9.636, 1.15], [2.664, 6.003, 8.822], [7.504, 3.87, 0.482], [6.763, 9.785, 5.293], [3.298, 2.253, 3.72], [8.564, 5.733, 4.123], [6.324, 4.267, 3.946], [4.074, 8.035, 7.778], [1.238, 4.28, 3.025], [10.197, 7.32, 3.312], [0.882, 7.312, 9.784], [6.928, 5.991, 1.998], [5.606, 2.505, 2.116], [3.548, 8.38, 10.17], [2.42, 1.256, 8.721], [2.792, 9.787, 3.116], [4.537, 3.05, 5.52], [9.404, 0.28, 4.426], [10.236, 4.841, 10.23], [6.247, 8.451, 9.712], [0.621, 1.421, 2.409], [2.623, 0.743, 6.006], [0.189, 10.084, 9.825], [4.804, 7.314, 2.411], [4.647, 5.55, 7.133], [9.323, 3.18, 8.313], [5.912, 6.829, 4.877], [7.598, 8.21, 3.293], [5.028, 5.663, 10.208], [0.992, 2.055, 4.755], [2.579, 6.024, 1.263], [8.745, 3.251, 3.131], [8.888, 7.812, 5.84], [10.208, 5.721, 7.748], [0.796, 9.122, 1.68]]}}, "structure_relaxed_by_dft": {"cubic_cell_side_angstrom": 10.25, "positions_angstrom": {"Al": [[1.626, 5.417, 10.157], [4.016, 6.966, 0.867], [7.483, 2.565, 1.941], [4.098, 8.592, 3.468], [7.232, 8.054, 5.155], [3.431, 9.532, 6.68], [2.305, 1.134, 2.713], [9.533, 6.264, 9.277], [7.96, 4.057, 4.603], [2.397, 5.543, 2.975], [4.887, 1.015, 1.391], [8.494, 6.785, 2.586], [5.476, 1.524, 8.41], [1.005, 0.219, 8.302], [9.311, 3.254, 10.035], [7.151, 9.514, 2.204], [9.905, 0.762, 0.997], [4.796, 3.308, 3.579], [2.431, 7.747, 8.746], [4.767, 9.255, 9.122], [3.977, 4.825, 8.798], [4.93, 7.25, 6.377], [0.193, 2.932, 3.311], [5.596, 5.906, 3.36]], "Ge": [[9.838, 6.728, 4.971], [6.744, 5.401, 0.341], [0.522, 4.559, 6.622], [8.197, 2.779, 7.057], [2.677, 2.415, 5.468], [7.302, 7.747, 8.545], [2.264, 2.246, 10.043], [7.727, 0.7, 4.609], [5.429, 4.032, 6.647], [0.531, 0.386, 5.448], [9.876, 8.487, 0.344], [1.295, 8.52, 3.25]], "O": [[5.324, 9.788, 2.288], [4.893, 3.288, 8.236], [6.582, 7.739, 6.978], [7.548, 2.268, 5.355], [4.128, 8.577, 5.303], [7.579, 5.994, 9.127], [2.069, 3.639, 6.66], [0.99, 5.779, 5.374], [8.589, 1.893, 0.741], [7.089, 1.729, 7.893], [10.179, 0.748, 7.031], [1.901, 9.08, 7.698], [2.542, 7.279, 3.497], [1.094, 9.03, 4.96], [0.581, 2.287, 0.131], [8.993, 8.042, 8.822], [7.148, 4.299, 6.578], [5.26, 0.708, 9.973], [3.142, 1.485, 1.185], [2.792, 3.896, 9.882], [4.037, 4.912, 3.322], [9.429, 3.701, 5.788], [4.692, 0.132, 7.668], [7.398, 0.923, 2.879], [9.039, 6.954, 0.898], [8.579, 9.595, 1.127], [2.651, 5.985, 8.773], [7.494, 3.854, 0.465], [6.714, 9.749, 5.261], [3.296, 2.24, 3.706], [8.541, 5.719, 4.14], [6.289, 4.257, 3.97], [4.055, 8.021, 7.759], [1.222, 4.273, 3.007], [10.17, 7.284, 3.302], [0.876, 7.283, 9.754], [6.91, 5.943, 2.008], [5.593, 2.509, 2.104], [3.522, 8.364, 10.141], [2.411, 1.242, 8.68], [2.774, 9.759, 3.107], [4.522, 3.03, 5.511], [9.376, 0.276, 4.397], [10.207, 4.825, 10.19], [6.215, 8.415, 9.7], [0.608, 1.419, 2.411], [2.588, 0.731, 5.987], [0.178, 10.057, 9.782], [4.802, 7.289, 2.399], [4.638, 5.534, 7.105], [9.34, 3.182, 8.284], [5.886, 6.806, 4.864], [7.572, 8.175, 3.278], [5.009, 5.652, 10.168], [0.991, 2.064, 4.742], [2.575, 6.007, 1.253], [8.7, 3.247, 3.128], [8.856, 7.812, 5.832], [10.141, 5.731, 7.703], [0.77, 9.103, 1.669]]}}, "run_times": ["melt and quench on the learned potential PET-MAD-S 1.6 (with VASP's single points, to correct its pressure), 6 runs (96 to 104 atoms): 3,376 to 6,080 s each on 4 vCPUs (Intel Xeon).", "r²SCAN+rVV10 relaxation in VASP, 6 runs (96 to 104 atoms): 503 to 1,239 s each on 16 vCPUs (AMD EPYC).", "r²SCAN response to a field in VASP, 4 runs (96 to 104 atoms): 902 to 1,931 s each on 16 vCPUs (AMD EPYC, Intel Xeon).", "r²SCAN+rVV10 force constants in VASP, 4 runs (96 to 104 atoms): 709 to 1,228 s each on 16 vCPUs (AMD EPYC, Intel Xeon).", "r²SCAN+rVV10 elastic constants in VASP, 6 runs (96 to 104 atoms): 1,190 to 2,202 s each on 16 vCPUs (AMD EPYC, Intel Xeon).", "HSE06 levels in VASP, 4 runs (96 to 104 atoms): 183 to 347 s each on 16 vCPUs (AMD EPYC).", "r²SCAN optical spectrum in VASP, 4 runs (96 to 104 atoms): 500 to 898 s each on 16 vCPUs (AMD EPYC, Intel Xeon)."]}